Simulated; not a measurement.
{"formula": "HfPd9Cu2", "space_group": "P4/mmm", "property": "Bader charges", "method": {"name": "r²SCAN, with Bader's analysis of the density", "program": "our DFT code", "known_error": "In our tests on over 100 crystals, our DFT code's and VASP's mean charges of an element differed by 0.01 e in the median, and by about 0.3 e at most, in perchlorates, where our DFT code's match a calculation with all the electrons."}, "notes": ["Sites are numbered by element in the order of the structure's list, and are given only where an element's atoms differ by 0.05 e or more.", "A Bader charge is not an oxidation state: in a salt it's usually smaller, and in an alloy it also counts how the atoms share the space.", "Our own script averages the atoms' charges, and gives any maximum of the density on a bond between two like atoms of a non-metal or metalloid to those atoms.", "Electrons between the atoms, as in an electride, count as an atom's unless the density has a maximum there.", "The values leave out spin–orbit coupling."], "values": {"mean_charges_e": {"Hf": 1.88, "Pd": -0.28, "Cu": 0.3}, "charges_of_unlike_sites_e": {"Pd1": -0.54, "Pd2": -0.12, "Pd3": -0.13, "Pd4": -0.36}, "mean_basin_volumes_Å3": {"Hf": 12.0, "Pd": 15.8, "Cu": 11.5}}, "structure": {"cell": {"a": 3.925, "c": 11.496}, "sites": [["Hf", "1a", 0, 0, 0], ["Pd", "1c", 0.5, 0.5, 0], ["Pd", "2e", 0, 0.5, 0.5], ["Pd", "2h", 0.5, 0.5, 0.3363], ["Pd", "4i", 0, 0.5, 0.1723], ["Cu", "2g", 0, 0, 0.3405]], "relaxed_in": "r²SCAN", "starting_structure": "a calculated one from the Alexandria database"}, "ground_state": {"method": "r²SCAN", "program": "our DFT code", "energy_above_hull_meV_per_atom": 38, "magnetic_order": "none"}, "run_times": {"this_property": ["Our DFT code, r²SCAN single point with Bader charges (12 atoms, 486 k-points): 56 s on 4 vCPUs (Intel Xeon)."]}}